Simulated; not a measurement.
{"formula": "Y4CoRh3", "space_group": "P4/mmm", "property": "electric field gradients and quadrupole couplings", "method": {"name": "r²SCAN", "program": "dft", "known_error": "In our tests on 74 crystals, none a known magnet or with a U, 83 quadrupole couplings lay typically 10% from the measured ones, but small ones can be far off, and in four salts with nearly degenerate d orbitals Fe's Mössbauer splittings were mostly 1.6 to 3 times too large."}, "notes": ["The gradients are for atoms at rest. Vzz is the tensor's principal value of largest size. A coupling is the size of eQVzz/h, for the isotope's tabulated quadrupole moment Q (Stone, IAEA, INDC(NDS)-0833, 2021). A site's number counts its element's sites in the structure's order.", "The gradients are those of the magnetic state, whose order, uneven filling of the orbitals or slight distortion can give a site a gradient or an asymmetry that the structure's symmetry forbids. Where it makes a site's atoms differ, the largest is given. An NQR line leaves out the hyperfine field of that order, which would split it.", "The remaining notes are on the crystal's structure and ground state.", "r²SCAN puts the magnetic metals Cr, Fe and Co too low in energy beside many of their compounds, so one that has been made can seem unstable, most of all where that element is among its competing phases.", "r²SCAN can give a metal moments that are too large, or that the real one lacks, and can choose the wrong order."], "caution": "Some of these results are doubtful; see the notes after them.", "values": {"sites": {"Y1": {"Vzz_1e21_V_per_m2": null}, "Y2": {"Vzz_1e21_V_per_m2": -0.59, "asymmetry": 0.0}, "Co": {"Vzz_1e21_V_per_m2": 1.38, "asymmetry": 0.0, "Vzz_axis": "along c", "isotope": "59Co", "quadrupole_coupling_size_MHz": 14.0, "highest_NQR_line_MHz": 3.0}, "Rh1": {"Vzz_1e21_V_per_m2": 0.2, "asymmetry": 0.0}, "Rh2": {"Vzz_1e21_V_per_m2": -0.37, "asymmetry": 0.0}}}, "structure": {"cell": {"a": 3.409, "c": 13.671}, "sites": [["Y", "2g", 0, 0, 0.1236], ["Y", "2g", 0, 0, 0.3742], ["Co", "1c", 0.5, 0.5, 0], ["Rh", "1d", 0.5, 0.5, 0.5], ["Rh", "2h", 0.5, 0.5, 0.25]], "relaxed_in": "r²SCAN", "starting_structure": "a calculated one from the Alexandria database"}, "ground_state": {"method": "r²SCAN", "program": "dft", "energy_above_hull_meV_per_atom": 22, "magnetic_order": "ferromagnetic"}, "notes_on_the_results": {"notes": ["In 10²¹ V/m², Vzz comes out as −0.18 (asymmetry 0.00) at Y1. That isn't given as a value, since it changes much with the k-points.", "By Löwdin's projections, Co's d orbitals hold 7.84 electrons, and dxy + dx²−y² − (dxz + dyz)/2 − dz² is +0.03, with z along the axis of Vzz. These counts move charge from anions to cations, so they compare only between sites with like neighbours, and to about 0.03 electron. A positive imbalance makes Vzz more positive, but uneven p orbitals, which aren't counted, often outweigh it.", "At Y2, Rh1 and Rh2, a coarser mesh of k-points may change the gradient by up to a quarter, or by 0.04 × 10²¹ V/m² where it is small."]}, "run_times": {"this_property": ["r²SCAN single point with electric field gradients, 2 runs (8 atoms, spin-polarised): 45 s (1,176 k-points) and 78 s (2,592 k-points) on 16 vCPUs (AMD EPYC).", "r²SCAN single point (8 atoms, 800 k-points, spin-polarised): 37 s on 16 vCPUs (AMD EPYC).", "Together these used 43 vCPU-minutes."]}}